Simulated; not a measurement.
{"formula": "CaLa2Ir", "space_group": "R3m", "property": "magnetic moments under pressure", "method": {"name": "r²SCAN, from cells of slightly less and more volume with the shape and atoms relaxed, at 0 K", "program": "dft", "known_error": "In our tests of r²SCAN on three strongly magnetic metals, the net moment's fall with pressure was within 12% of the measured one in two of them, but three times too small in YFe₂, and in 29 crystals whose d ln m/d ln V was 1 or more, another meta-GGA found no magnetic order in half, and typically differed by a factor of two in the rest."}, "notes": ["The values leave out spin–orbit coupling."], "caution": "The crystal's structure or ground state is in some doubt; see the notes after the results.", "values": {"log_moment_slope_with_log_volume": -2.47, "hydrostatic_bulk_modulus_GPa": 21.7}, "structure": {"cell": {"a": 4.196, "c": 29.828}, "sites": [["Ca", "3a", 0, 0, 0], ["La", "3a", 0, 0, 0.219], ["La", "3a", 0, 0, 0.45], ["Ir", "3a", 0, 0, 0.8349]], "relaxed_in": "r²SCAN", "starting_structure": "a calculated one from the Alexandria database"}, "ground_state": {"method": "r²SCAN", "program": "dft", "energy_above_hull_meV_per_atom": 26, "magnetic_order": "antiferromagnetic"}, "notes_on_the_results": {"notes": ["With 2% less and more volume (steps of 0.02 in ln V), and the shape and atoms relaxed, in the same magnetic order, the pressure changes by +0.43 and −0.44 GPa, which is a bulk modulus of 21.7 GPa. Each 1% of volume changes a by 0.15% and c by 0.69%.", "The integral of the spin density's size, which is 0.20 μB per atom, changes by +5.53% when squeezed and by −4.35% when stretched, so d ln m/d ln V is −2.47.", "The remaining notes are on the crystal's structure and ground state.", "DFT often gives a metal weak moments that the real one lacks, so this one's may not be real."]}, "run_times": {"this_property": ["r²SCAN relaxation in a fixed cell, 7 runs (8 atoms, 361 k-points, spin-polarised): from 27 s (1 step) to 2.4 min (4 steps) on 16 vCPUs, summing to 7.5 min."]}}